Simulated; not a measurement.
{"formula": "Hg4Te3S", "space_group": "P-4m2", "property": "pair of antisites", "of": {"defect": "Hg and Te on each other's sites", "charge": 0}, "method": {"name": "r²SCAN+rVV10 supercell, relaxed in a fixed cell", "program": "dft", "known_error": "It wasn't checked against measurement; in our tests larger cells changed it by up to 0.52 eV, and may change it by more where the two atoms aren't neighbours or leave their sites."}, "notes": ["An element's sites are numbered in the order in which the structure lists them.", "The values leave out spin–orbit coupling."], "caution": "The crystal's structure or ground state is in some doubt; see the notes after the results.", "structure": {"cell": {"a": 4.521, "c": 12.639}, "sites": [["Hg", "2g", 0, 0.5, 0.1328], ["Hg", "2g", 0, 0.5, 0.6036], ["Te", "1a", 0, 0, 0], ["Te", "2f", 0.5, 0.5, 0.2648], ["S", "1d", 0, 0, 0.5]], "relaxed_in": "r²SCAN+rVV10", "starting_structure": "a calculated one, made by putting other elements into a structure from the Materials Project or the Crystallography Open Database and relaxing it with the learned potential PET-OMat"}, "values": {"energy_to_exchange_two_nearby_atoms_eV": null}, "ground_state": {"method": "r²SCAN+rVV10", "program": "dft", "energy_above_hull_meV_per_atom": 30, "magnetic_order": "none"}, "notes_on_the_results": {"notes": ["Its energy isn't settled. Of the 20 atoms over 5.2 Å away, it moves 3 by more than the 0.5 Å that is allowed. The largest such move is Hg's 0.76 Å, so the supercell may be too small for it, or the crystal unstable. In a supercell of 48 atoms that repeats every 10.1 Å, the calculation gave 1.37 eV for the exchange of Hg2–Te2 (2.81 Å). A lone swap's energy in this crystal may be very different, so nothing here counts as a value. A learned potential (PET-OMat) gave DFT its first guess.", "The remaining notes are on the crystal's structure and ground state.", "The ground state's bands, in r²SCAN+rVV10, touch or overlap only slightly, and that functional can close a real gap."]}, "run_times": {"this_property": ["The learned potential PET-OMat, relaxations of a supercell with an antisite pair (48 atoms, 4 defect positions): 83 s on 16 vCPUs (Intel Xeon).", "r²SCAN+rVV10 relaxation in a fixed cell, 3 runs (48 atoms, 12 k-points): from 1.8 min (11 steps) to 3.9 min (15 steps) on 16 vCPUs, summing to 8.6 min.", "r²SCAN+rVV10 relaxation in a fixed cell, 4 runs (48 atoms, 12 k-points): from 8 s (10 steps) to 16 s (24 steps) on one H100 GPU, summing to 46 s.", "r²SCAN+rVV10 single point (8 atoms, 600 k-points): 46 s on 16 vCPUs (AMD EPYC).", "r²SCAN+rVV10 single point (8 atoms, 72 k-points): 31 s on 4 vCPUs (Intel Xeon Platinum 8488C).", "r²SCAN+rVV10 single point, 2 runs (48 atoms, 100 k-points): 2.7 to 3.9 min each on 16 vCPUs.", "Together these used 4.6 vCPU-hours and 46 s of an H100.", "Its runs, timed or not, include those on the perfect crystal."]}}